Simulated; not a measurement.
{"formula": "Y2NiPd3Ge4", "space_group": "P-4m2", "property": "plasma frequency and Fermi velocity", "method": {"name": "r²SCAN", "program": "The DFT code and BoltzTraP2 26.3.1", "known_error": "In our tests on 28 metals, its plasma frequencies missed the measured ones by 13% in the median and were mostly too high, most of all in the magnets Fe and FeSn, at 1.7 and 2.6 times the measured."}, "notes": ["BoltzTraP2 interpolated the bands from 1887 irreducible k-points. The sums over the Fermi surface are at 300 K, without spin–orbit coupling. The plasma frequency is Drude's, unscreened. All electrons are taken to have one mean free path λ, which isn't calculated. Correlations that make electrons heavier are left out."], "values": {"plasma_frequency_eV": 5.07, "rms_fermi_velocity_1e5_m_per_s": 5.57, "resistivity_times_mean_free_path_1e-16_ohm_m2": 11.2, "lowest_plasma_frequency_eV": 4.49, "highest_plasma_frequency_eV": 5.33, "resistivity_times_mean_free_path_along_best_axis_1e-16_ohm_m2": 9.91, "resistivity_times_mean_free_path_along_worst_axis_1e-16_ohm_m2": 15.1}, "structure": {"cell": {"a": 4.143, "c": 10.362}, "sites": [["Y", "2g", 0, 0.5, 0.2404], ["Ni", "1a", 0, 0, 0], ["Pd", "1b", 0.5, 0.5, 0], ["Pd", "2g", 0, 0.5, 0.6387], ["Ge", "1c", 0.5, 0.5, 0.5], ["Ge", "1d", 0, 0, 0.5], ["Ge", "2g", 0, 0.5, 0.874]], "relaxed_in": "r²SCAN", "starting_structure": "a calculated one from the Alexandria database"}, "ground_state": {"method": "r²SCAN", "program": "dft", "energy_above_hull_meV_per_atom": 59, "magnetic_order": "none"}, "notes_on_the_results": {"notes": ["The plasma frequency is 5.33 eV in the ab plane and 4.49 along c, with a root mean square of 5.07. On their own k-mesh, these sums have 0.56 states per eV and atom at the Fermi level.", "The resistivity times λ is 9.91 × 10⁻¹⁶ Ω m² in the ab plane and 15.1 along c, with a harmonic mean of 11.2."]}, "run_times": {"this_property": ["r²SCAN single point with band energies (10 atoms, 256 k-points, bands at 50 k-points): 25 s on 4 vCPUs (AMD EPYC).", "r²SCAN single point with band energies, 9 runs (10 atoms, 256 k-points): from 13 s (bands at 126 k-points) to 39 s (bands at 944 k-points) on 16 vCPUs (AMD EPYC), summing to 4.0 min.", "BoltzTraP2, band interpolation and Boltzmann transport, 5 runs (10 atoms, 7 bands): from 6 s (288 irreducible k-points) to 37 s (1,887 irreducible k-points) on 4 vCPUs (AMD EPYC), summing to 71 s.", "Together these used 70 vCPU-minutes."]}}